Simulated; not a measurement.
{"formula": "SrCuScTeSe2", "space_group": "Cmcm", "property": "Bader charges", "method": {"name": "r²SCAN+rVV10, with Bader's analysis of the density", "program": "our DFT code", "known_error": "In our tests on over 100 crystals, our DFT code's and VASP's mean charges of an element differed by 0.01 e in the median, and by about 0.3 e at most, in perchlorates, where our DFT code's match a calculation with all the electrons."}, "notes": ["A Bader charge is not an oxidation state: in a salt it's usually smaller, and in an alloy it also counts how the atoms share the space.", "Our own script averages the atoms' charges, and gives any maximum of the density on a bond between two like atoms of a non-metal or metalloid to those atoms.", "The values leave out spin–orbit coupling.", "The remaining notes are on the crystal's structure and ground state.", "r²SCAN+rVV10 puts Cu's and Ag's filled d levels too high, so such a compound's gap is typically 0.6 to 1.1 eV too narrow, and can close.", "With spin–orbit coupling a gap in r²SCAN+rVV10 is usually too narrow, so it needn't be nearer the real one than the gap without."], "structure": {"cell": {"a": 4.031, "b": 13.808, "c": 10.634}, "sites": [["Sr", "4c", 0, 0.2247, 0.25], ["Cu", "4c", 0, 0.5288, 0.25], ["Sc", "4a", 0, 0, 0], ["Te", "4c", 0, 0.9123, 0.25], ["Se", "8f", 0, 0.3724, 0.5618]], "relaxed_in": "r²SCAN+rVV10", "starting_structure": "a calculated one from the Open Quantum Materials Database"}, "values": {"mean_charges_e": {"Sr": 1.5, "Cu": 0.2, "Sc": 1.77, "Te": -1.04, "Se": -1.21}, "mean_basin_volumes_Å3": {"Sr": 19.5, "Cu": 14.3, "Sc": 11.2, "Te": 36.5, "Se": 33.2}}, "ground_state": {"method": "r²SCAN+rVV10", "program": "our DFT code", "energy_above_hull_meV_per_atom": 51, "magnetic_order": "none"}, "run_times": {"this_property": ["Our DFT code, r²SCAN+rVV10 single point with Bader charges (12 atoms, 144 k-points): 42 s on 4 vCPUs (AMD EPYC)."]}}